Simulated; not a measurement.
{"formula": "Cs2Cu2PdBr6", "space_group": "C2/m", "property": "effective masses", "method": {"name": "r²SCAN+rVV10 without spin–orbit coupling or phonons, as the bare bands' conductivity masses, averaged over each edge's carriers at 300 K", "program": "The DFT code and BoltzTraP2 26.3.1"}, "notes": ["A carrier's mass is the harmonic mean over directions.", "The distance to the next band is the least at one k-point, among the states within 0.1 eV of the edge.", "Values are capped at 50 mₑ. A heavier mass is only rough, and the interpolation's noise can make it far too light.", "Coordinates of k are in the reciprocal axes of the conventional cell.", "The remaining notes are on the crystal's structure and ground state.", "r²SCAN binds monovalent Cu in halides too weakly against divalent Cu and the metal, by 0.3 to 0.5 eV for each Cu atom in our tests against measurement. So it makes the real CuCl, CuBr and CuI unstable, and halides with less Cu too stable.", "r²SCAN+rVV10 puts Cu's and Ag's filled d levels too high, so such a compound's gap is typically 1 to 2 eV too narrow, and can close."], "caution": "Some of these results are doubtful; see the notes after them.", "values": {"electron_mass_mₑ": 2.4, "electron_masses_by_direction_mₑ": {"along b": 1.0, "along c": 3.2, "normal to the bc plane": "over 50"}, "electron_density_of_states_mass_mₑ": 4.6, "effective_density_of_conduction_states_at_300_K_per_cm3": 2.5e+20, "conduction_bottom_at": "near k = (0.04, 0.48, 0.5)", "distance_to_the_next_conduction_band_eV": 3.01, "hole_mass_mₑ": 4.6, "hole_masses_by_direction_mₑ": {"along b": 2.5, "at 8° from a": 4.7, "at 8° from the normal to the ab plane": 28}, "hole_density_of_states_mass_mₑ": 6.0, "effective_density_of_valence_states_at_300_K_per_cm3": 3.7e+20, "valence_top_at": "zone-boundary point k = (0, 0, 0.5)", "distance_to_the_next_valence_band_eV": 0.02}, "structure": {"cell": {"a": 14.547, "b": 7.297, "c": 6.234, "beta": 97.07}, "sites": [["Cs", "4i", 0.1967, 0, 0.7305], ["Cu", "4i", 0.4818, 0, 0.2721], ["Pd", "2a", 0, 0, 0], ["Br", "4i", 0.3214, 0, 0.2629], ["Br", "8j", 0.0747, 0.236, 0.2465]], "relaxed_in": "r²SCAN+rVV10", "starting_structure": "a calculated one from the Alexandria database"}, "ground_state": {"method": "r²SCAN+rVV10", "program": "dft", "energy_above_hull_meV_per_atom": 17, "magnetic_order": "none"}, "notes_on_the_results": {"notes": ["Electrons, whose edge lies at a point near k = (0.04, 0.48, 0.5): 1.04 mₑ along b, 3.24 along c and 160 normal to the bc plane, with a harmonic mean of 2.35. Their density-of-states mass, with all bands and valleys, is 4.59 mₑ. At the edge's own wavevector, the next band lies 3.60 eV higher. Among the states within 0.1 eV of the edge, that vertical distance falls to about 3.01 eV.", "HSE06 puts the conduction bottom at zone-boundary point k = (0.5, 0.5, −0.5), so the electrons' masses may differ from these.", "HSE06 puts the valence top near k = (0, 0, 0.33), so the holes' masses may differ from these.", "The gap of these bands, 0.66 eV, is well under HSE06's with spin–orbit coupling, 1.64, so their edges may be other states than the real ones, or have other shapes."], "on_the_method": {"known_error": "We have no test on bands as narrow as its holes', whose masses depend strongly on the functional, and whose real carriers often hop as small polarons."}}, "run_times": {"this_property": ["r²SCAN+rVV10 single point with band energies, 5 runs (11 atoms, 70 k-points): from 22 s (bands at 295 k-points) to 41 s (bands at 258 k-points) on 16 vCPUs (Intel Xeon), summing to 2.6 min.", "r²SCAN+rVV10 single point with band energies (11 atoms, 70 k-points, bands at 1 k-point): 24 s on 4 vCPUs (Intel Xeon).", "BoltzTraP2, band interpolation and Boltzmann transport (11 atoms, 6 bands, 570 irreducible k-points): 4 s on 4 vCPUs (AMD EPYC).", "Together these used 43 vCPU-minutes."]}}